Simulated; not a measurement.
{"formula": "CrTaO4", "space_group": "P2_1/c", "property": "altermagnetism and spin splitting", "method": {"name": "r²SCAN+U (U = 1 eV on Cr)", "program": "dft", "known_error": "Its classing of a given order agreed with a second analysis for all 137 antiferromagnets in our tests, so it is as sure as the calculated order and structure."}, "notes": ["The values leave out spin–orbit coupling.", "The remaining notes are on the crystal's structure and ground state.", "In our tests on oxides, the gap in r²SCAN with a U missed measured ones by 0.5 eV on average, and was about as often too wide as too narrow.", "r²SCAN+U can choose the wrong magnetic order, or give one to a crystal that really has none."], "caution": "The crystal's structure or ground state is in some doubt; see the notes after the results.", "structure": {"cell": {"a": 5.535, "b": 4.677, "c": 5.561, "beta": 114.28}, "sites": [["Cr", "2a", 0, 0, 0], ["Ta", "2d", 0.5, 0, 0.5], ["O", "4e", 0.1574, 0.1951, 0.3551], ["O", "4e", 0.3509, 0.6952, 0.6539]], "relaxed_in": "r²SCAN+U (U = 1 eV on Cr)", "starting_structure": "a calculated one from the Alexandria database"}, "values": {"is_altermagnet": false, "largest_spin_moment_within_a_sphere_μB": 2.46, "best_other_order_less_best_altermagnet_meV_per_magnetic_atom": -11}, "ground_state": {"method": "r²SCAN+U", "program": "dft", "energy_above_hull_meV_per_atom": 13, "magnetic_order": "antiferromagnetic"}, "notes_on_the_results": {"notes": ["In the calculated order, spins are parallel out to 4.68 Å, and opposed in all of the Cr–Cr pairs at 5.53 Å and in none at 5.56 Å. The real crystal's pattern can be another.", "It isn't an altermagnet, since a translation takes one spin's atoms to the other's, which makes the two spins' bands the same at every k-point. Of the orders that were searched, the best altermagnet lies 11 meV per Cr higher. That compares the best order of each sort on the structure and k-points of the search's rougher runs, and so leaves out what each gains by relaxing.", "The remaining notes are on the crystal's structure and ground state.", "The crystal lies 13 meV per atom above another structure of this formula, one from the Materials Project in space group I4_1md."]}}